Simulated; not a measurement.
{"formula": "CaIr2B2", "space_group": "Fddd", "property": "Seebeck coefficient against doping and temperature", "of": {"carriers": "electrons"}, "method": {"name": "Boltzmann equation at a constant relaxation time, on r²SCAN's bands with spin–orbit coupling", "program": "The DFT code and BoltzTraP2 26.3.1", "known_error": "In our tests on six undoped semimetals at 300 K, it had the wrong sign in four, and missed the measured coefficients by 9 to 177 μV/K. In later tests with the DFT code on ScAs and WSi₂, whose bands overlap by over 1 eV, it had the right signs, and missed their small coefficients by up to 7 μV/K. Our only test on a doped crystal whose bands overlap by over 0.1 eV in r²SCAN was Cu₃SbSe₄, which is really a semiconductor, and there it missed measured coefficients by up to 340 μV/K."}, "notes": ["Each mass is that of one parabolic band with as many electrons and the same conductivity or Seebeck coefficient. Those are of the electrons alone, and count the undoped crystal's own among them.", "The values without an axis are for grains of all orientations side by side.", "While one sign of carrier conducts, the coefficient depends on how the relaxation time changes with energy, and not on its length. The second set of values has scattering in proportion to the density of states, which in doped crystals missed measurements by more, nearly always falling short, and sometimes had the wrong sign. Among undoped semimetals it had the measured sign in CoSi, NbP, NbAs, TaAs and ScAs, but on r²SCAN's bands not in Fe₂VAl.", "Doping only moves the Fermi level in the static crystal's bands, which is crude at 10²¹ per cm³. Phonon drag and polarons are left out, and whether the crystal can be so doped or so heated isn't calculated."], "caution": "Some of these results are doubtful; see the notes after them.", "values": {"net_doping_per_cm3": [1e+18, 1e+19, 1e+20, 1e+21], "seebeck_coefficient_microvolt_per_K": {"300 K": [11, 11, 10, 8], "600 K": [23, 23, 22, 13], "900 K": [30, 30, 29, 15]}, "seebeck_coefficient_with_scattering_by_density_of_states_microvolt_per_K": {"300 K": [2, 2, 3, 6], "600 K": [7, 7, 7, 5], "900 K": [13, 13, 13, 8]}, "seebeck_coefficient_by_axis_microvolt_per_K": {"a": {"300 K": [-10, -10, -9, -8], "600 K": [-19, -19, -19, -20], "900 K": [-30, -30, -30, -35]}, "b": {"300 K": [11, 11, 10, 11], "600 K": [24, 24, 23, 20], "900 K": [34, 34, 33, 28]}, "c": {"300 K": [37, 37, 37, 37], "600 K": [70, 70, 70, 60], "900 K": [88, 88, 88, 70]}}, "conductivity_over_relaxation_time_1e18_per_ohm_m_s": {"300 K": [110, 110, 110, 99], "600 K": [120, 120, 110, 100], "900 K": [120, 120, 120, 110]}, "conductivity_over_relaxation_time_by_axis_1e18_per_ohm_m_s": {"a": {"300 K": [90, 90, 92, 100], "600 K": [91, 91, 92, 100], "900 K": [93, 93, 94, 110]}, "b": {"300 K": [180, 170, 170, 150], "600 K": [180, 180, 170, 150], "900 K": [180, 180, 180, 160]}, "c": {"300 K": [73, 73, 69, 43], "600 K": [77, 77, 74, 48], "900 K": [84, 84, 81, 57]}}, "undoped_seebeck_coefficient_microvolt_per_K": {"300 K": 11, "600 K": 23, "900 K": 30}, "undoped_seebeck_coefficient_with_scattering_by_density_of_states_microvolt_per_K": {"300 K": 2, "600 K": 7, "900 K": 13}, "undoped_seebeck_coefficient_by_axis_microvolt_per_K": {"a": {"300 K": -10, "600 K": -19, "900 K": -30}, "b": {"300 K": 11, "600 K": 24, "900 K": 34}, "c": {"300 K": 37, "600 K": 70, "900 K": 88}}, "undoped_conductivity_over_relaxation_time_1e18_per_ohm_m_s": {"300 K": 110, "600 K": 120, "900 K": 120}, "undoped_conductivity_over_relaxation_time_by_axis_1e18_per_ohm_m_s": {"a": {"300 K": 90, "600 K": 91, "900 K": 93}, "b": {"300 K": 180, "600 K": 180, "900 K": 180}, "c": {"300 K": 73, "600 K": 77, "900 K": 84}}, "undoped_carriers_of_each_sign_per_cm3": {"300 K": 9.7e+20, "600 K": 1e+21, "900 K": 1.1e+21}, "fermi_level_above_the_conduction_band_bottom_eV": {"300 K": [0.39, 0.39, 0.4, 0.5], "600 K": [0.4, 0.4, 0.41, 0.5], "900 K": [0.4, 0.4, 0.41, 0.5]}, "conductivity_mass_in_electron_masses": {"300 K": [0.51, 0.51, 0.52, 0.58], "600 K": [0.53, 0.53, 0.54, 0.6], "900 K": [0.56, 0.56, 0.57, 0.63]}, "seebeck_mass_in_electron_masses": {"300 K": [0.79, 0.79, 0.79, 0.69], "600 K": [0.78, 0.78, 0.77, 0.74], "900 K": [0.8, 0.8, 0.8, 0.82]}, "overlap_of_these_bands_eV": 0.62}, "structure": {"origin_choice": 2, "cell": {"a": 5.949, "b": 9.244, "c": 10.654}, "sites": [["Ca", "8a", 0.125, 0.125, 0.125], ["Ir", "16g", 0.125, 0.125, 0.4947], ["B", "16f", 0.125, 0.4473, 0.125]], "relaxed_in": "r²SCAN", "starting_structure": "a measured one from the Crystallography Open Database"}, "ground_state": {"method": "r²SCAN", "program": "dft", "energy_above_hull_meV_per_atom": 0, "magnetic_order": "none"}, "notes_on_the_results": {"notes": ["The undoped crystal's own electrons and holes change the coefficient by 10 μV/K or more up to 10²¹ per cm³ at 300 K, up to 10²¹ at 600 K and up to 10²¹ at 900 K, and the second set's often at heavier doping and lower temperature too. Those values, of which some even have their sign reversed, hang on the overlap, and on giving electrons and holes the same relaxation time. r²SCAN can close a real gap. HSE06 gives these bands no gap.", "The bands have an overlap of 0.62 eV, against an overlap of 0.75 eV without spin–orbit coupling. A narrow gap or an overlap can change much with the method, and these results with it.", "Within 0.3 eV of their bottom, the conduction bands have minima at a point near k = (0.01, 0.06, 0.99) (2 valleys). Here k is in the reciprocal axes of the conventional cell. Valleys with a barrier of under 15 meV between them count as one.", "BoltzTraP2 interpolated the bands from 836 k-points that symmetry leaves distinct, and misses further points in and around the overlap by about 4 meV.", "If the real crystal has a gap, even HSE06 may leave it too narrow or closed, since the structure was relaxed without one, which can move the bonds that set it.", "The undoped values hang on the overlap, and the coefficient above all on the assumption that electrons and holes have the same relaxation time.", "No doping that was calculated gives the coefficient the carriers' own sign, so they have no power factor."]}, "run_times": {"this_property": ["r²SCAN+SOC single point with band energies, 4 runs (10 atoms, 360 k-points): from 20 s (bands at 57 k-points) to 56 s (bands at 266 k-points) on 16 vCPUs (AMD EPYC), summing to 2.9 min.", "BoltzTraP2, band interpolation and Boltzmann transport (10 atoms, 7 bands, 836 irreducible k-points): 34 s on 4 vCPUs (AMD EPYC).", "BoltzTraP2, band interpolation and search for valleys (10 atoms, 7 bands, 836 irreducible k-points): 28 s on 4 vCPUs (AMD EPYC).", "Together these used 50 vCPU-minutes."]}}